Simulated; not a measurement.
{"what": "the Pt 4f XPS line, atom by atom", "series": ["the Pt 4f line in this stack, by the atom's bonds and depth, with typical atoms of the commonest and the most unlike bondings", "the Pt 4f line of Pt in each bonding at an interface, from that of the Pt electrode there, by the stack"], "stack": "amorphous ZrO₂ between Pt(111) electrodes", "model": "The clean cell has 210 atoms and an area of 101 Å², with sides of 10.0 and 10.0 Å. It repeats the electrode and the oxide with no vacuum, so it's a shorted capacitor with two interfaces, whose outer planes of metal are 19.4 Å apart. The electrode is 5 atomic planes of fcc Pt(111). It has r²SCAN's lattice. The oxide has its exact formula, with no further oxygen for the electrode. So thin a glass lies partly in layers along the electrodes. In r²SCAN this glass's bands lie about 0.5 eV higher in its middle than near its faces, which a charged defect feels. The learned potential PET-MAD melted the oxide and cooled it over 19 ps to its bulk's density, with springs that kept the electrode whole and the layers from mixing. r²SCAN took the lowest of 2 such stacks, tried 14 local disturbances on it (none of the last round lowered it by over 0.06 eV), and relaxed its atoms and period. It is one model, and a real interface has many structures. A barrier comes from a straight line through the oxide's inner potentials, extended towards the metal, though in a glass they can bend. ", "method": "XPS binding energies by ΔSCF in VASP 6.6.1, with plane waves to 420 eV and PAW potentials, in the meta-GGA r²SCAN, the meta-GGA LAK and the GGA PBEsol, each self-consistent. A binding energy is the total energy with one core electron taken from one atom, less the ground state's, with the atoms held. The valence electrons relax about the hole. The hole is spherical and has no spin, and the other core electrons are frozen, so there are no multiplets, spin–orbit splittings, satellites or widths. The structures were relaxed beforehand in our DFT code's r²SCAN. The runs have the one k-point (¼, ¼, 0), 0.2 eV of Gaussian smearing and no spin. The electron goes to the Fermi level, so the cell stays neutral. The hole's periodic images are removed by this study's own model of a Gaussian charge between grounded plates, with the oxide's calculated optical permittivity. The metal's electrons screen the hole, partly on its own atom, whose gain is counted in the bands within about 1 eV of the Fermi level. Holes are made only in the metal and within about 5.5 Å of it, since in so small a cell a further one and its images can pull the oxide's conduction band down to the Fermi level. The PAW files are O, Pt_sv_GW and Zr_sv. Where mixing didn't settle, a run went on by direct minimisation, and any error from FEXCP is that first try's.", "known_errors": "Against measurements, this study's HSE06 values (r²SCAN's at metals) were off on average by 0.32 eV (28.4%) in 55 shifts of atoms at interfaces or defects (with the right sign in 50 of the 51 of 0.3 eV or more), 0.33 eV (12.1%) in 16 shifts between layers (with the right sign in 16 of the 16 of 0.3 eV or more) and 0.42 eV (42% of a typical shift of 1 eV) in 38 lines counted from another element's or from a metal's Fermi level. Our marks are 25% with nine right signs in ten for each of the first two groups, and 0.5 eV for the third. By those, the first misses. Without GeO₂'s values, whose miss led us to change Ge's PAW file, the first group was 0.29 eV (26.6%) off, and the first misses. 49 more measured values have no calculated one. A measured peak's assignment to a bonding is itself often inferred, and some were measured on another shell, as Ga's and Ge's 3d. As a test of the frozen core, HSE06's shifts between gas molecules were set against all-electron ΔSCF in PySCF: Pt 4f was, in one shift, 0.19 eV (4%) too large. The oxide's binding energies include this model's interface dipole, and are probably too high: against 18 measurements, such stacks' barriers for electrons in our DFT code's HSE06 were 0.8 eV off on average (25%) with oxidised interfaces and 1.3 eV (42%) with stoichiometric ones, mostly too low. In r²SCAN, in two stacks on Ru, a 4 × 4 mesh of k-points lowered the metal's line by 0.12 to 0.13 eV, which can be most of a metal atom's shift, and six of the oxide's by up to 0.06 eV (6% of a shift of 1 eV). In four stacks, twice the area moved eight of the oxide's lines by −0.07 to +0.12 eV. It raised most those whose hole draws part of an electron into the oxide, as happens where the barrier is low. ", "conventions": "A shift is positive where the binding energy is higher, and counts from a layer's mean line in the clean stack: Pt 4f from that of the electrode. A mean line is that of the layer's regular inner atoms, with their mean initial state and the mean screening of up to three of them. In the oxide they are those 3 to 5.5 Å from the metal, which screens them more than it would a thick film, and so unevenly that this zero is uncertain by a few tenths of an eV. A shift's initial-state part is that of the core's Kohn–Sham level in the ground state, and its final-state part is the rest, which comes from how the hole is screened. Each binding energy is calculated as a difference from the same line in a gas. A shift uses no measured value. Bader charges are our DFT code's, in r²SCAN, without the hole. Atoms keep their numbers in the clean stack. A depth counts from the plane that divides two layers, which an interface's own atoms can lie on either side of.", "mean_lines": [{"line": "Pt 4f", "layer": "electrode", "inner_atoms": 15, "of_which_a_hole_counts_in_the_mean": 1, "shift_eV": "the zero", "standard_deviation_of_their_initial_state_shifts_in_PBEsol_eV": 0.04}], "atoms_with_a_hole": [{"atom": "Pt63", "place": "in the electrode's outer plane at interface 1", "bonds_angstrom": {"Pt62": 2.735, "Pt64": 2.74, "Pt75": 2.745, "Pt46": 2.762, "Pt66": 2.774, "Pt50": 2.794, "Pt49": 2.795, "Pt74": 2.819, "Pt67": 2.83}, "bader_charge": -0.07, "Pt 4f shift, eV": {"r²SCAN": -0.19, "LAK": -0.15, "PBEsol": -0.21}, "parts_of_PBEsol's_shift_eV": {"initial_state": -0.38, "final_state": 0.17}}, {"atom": "Pt4", "place": "in the electrode's outer plane at interface 2", "bonds_angstrom": {"Pt5": 2.745, "Zr210": 2.775, "Pt1": 2.782, "Pt21": 2.783, "Pt17": 2.793, "Pt8": 2.793, "Pt3": 2.806, "Pt15": 2.818, "Pt18": 2.839, "Pt7": 2.855}, "bader_charge": -0.32, "Pt 4f shift, eV": {"r²SCAN": -0.11, "LAK": -0.06, "PBEsol": -0.15}, "parts_of_PBEsol's_shift_eV": {"initial_state": -0.46, "final_state": 0.31}}, {"atom": "Pt13", "place": "in the electrode's outer plane at interface 2", "bonds_angstrom": {"O174": 2.095, "Pt10": 2.717, "Pt14": 2.777, "Pt9": 2.781, "Pt26": 2.796, "Pt12": 2.797, "Pt2": 2.801, "Pt1": 2.838, "Pt27": 2.86, "Pt30": 2.88}, "bader_charge": 0.13, "Pt 4f shift, eV": {"r²SCAN": 0.45, "LAK": 0.5, "PBEsol": 0.38}, "parts_of_PBEsol's_shift_eV": {"initial_state": 0.21, "final_state": 0.17}}, {"atom": "Pt31", "place": "4.6 Å into the electrode from the electrode's outer plane at interface 2", "bonds_angstrom": {"Pt45": 2.736, "Pt18": 2.751, "Pt42": 2.772, "Pt29": 2.773, "Pt49": 2.777, "Pt35": 2.779, "Pt60": 2.786, "Pt46": 2.788, "Pt34": 2.796, "Pt43": 2.8, "Pt32": 2.824, "Pt17": 2.826}, "bader_charge": 0.02, "Pt 4f shift, eV": {"r²SCAN": 0.01, "LAK": 0.01, "PBEsol": 0.01}, "parts_of_PBEsol's_shift_eV": {"initial_state": 0.01, "final_state": 0.0}}], "agreement_of_the_functionals_on_those_shifts": {"margin": 0.1, "all methods": {"on_each_atom's_sign": {"agree": 2, "disagree": 0, "too_close_to_tell": 2}, "on_each_pair's_order": {"agree": 4, "disagree": 0, "too_close_to_tell": 2}}, "LAK against r²SCAN": {"on_each_atom's_sign": {"agree": 2, "disagree": 0, "too_close_to_tell": 2}, "on_each_pair's_order": {"agree": 4, "disagree": 0, "too_close_to_tell": 2}, "mean_difference": 0.035, "mean_absolute_difference_as_percent_of_the_mean_size": 18.4, "mean_absolute_difference_in_changes_between_atoms_as_percent_of_their_mean_size": 7.8}, "PBEsol against r²SCAN": {"on_each_atom's_sign": {"agree": 3, "disagree": 0, "too_close_to_tell": 1}, "on_each_pair's_order": {"agree": 5, "disagree": 0, "too_close_to_tell": 1}, "mean_difference": -0.0325, "mean_absolute_difference_as_percent_of_the_mean_size": 17.1, "mean_absolute_difference_in_changes_between_atoms_as_percent_of_their_mean_size": 11.3}}, "PBEsol's initial-state shifts of all the Pt atoms, with no hole": [{"layer": "electrode", "bonded_to": "nine Pt and one O", "atoms": 11, "mean_eV": 0.02, "range_eV": [-0.12, 0.21]}, {"layer": "electrode", "bonded_to": "nine Pt", "atoms": 5, "mean_eV": -0.4, "range_eV": [-0.45, -0.34]}, {"layer": "electrode", "bonded_to": "twelve Pt", "atoms": 45, "mean_eV": -0.06, "range_eV": [-0.16, 0.07]}, {"layer": "electrode", "bonded_to": "nine Pt and one Zr", "atoms": 14, "mean_eV": -0.4, "range_eV": [-0.47, -0.24]}], "median minutes for one hole on 32 CPUs, with each functional starting from the last one's orbitals": {"PBEsol": 16.1, "r²SCAN": 15.4, "LAK": 12.5}, "run_times": ["single points of the ground state in VASP, in PBEsol, then r²SCAN, then LAK (210 atoms): 2,753 s on 32 vCPUs (AMD EPYC).", "single points with a core hole in VASP, in PBEsol, then r²SCAN, then LAK, 4 runs (210 atoms): 1,673 to 3,535 s each on 32 vCPUs (AMD EPYC)."]}